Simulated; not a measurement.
{"formula": "Mn2N", "space_group": "C2/m", "property": "optical response and colour of a metal", "method": {"name": "r²SCAN", "program": "dft", "known_error": "In our tests on 21 metals, its reflectance near 633 nm missed the measured one by 4 percentage points in the median, but by 19 to 28 in copper, TiN and AuAl₂, and in an earlier test by 38 in VN."}, "notes": ["The spectrum is that of independent particles, without local fields or spin–orbit coupling. The free electrons' damping isn't calculated, but taken as 0.1 eV. The transitions between bands are smeared by 0.1 eV, and their lifetimes, which would smooth peaks and dips, are left out.", "A reflectance is a flat surface's at normal incidence, and the colour is that of its mirror reflection in daylight. They and ε are means over polarisations. The film is free-standing and has that mean ε, and the sunlight is AM1.5G. The sphere is far smaller than the wavelength, and a value for a range is a mean over photon energy.", "These are the figures of the magnetic order that is given, and can change much with that order. The plasma energy and colour can be far off if the moments are false.", "The lowest plasmon is taken as the first energy at which ε₁ rises through zero with an ε₂ under 2, or under 5 if that zero is sharp. The strongest peak of energy loss can lie far higher. Over 8 eV ε₁ often grazes zero, so the plasmon can be many eV wide, and another zero could have counted. Its energy hasn't been tested against measurement.", "The remaining notes are on the crystal's structure and ground state.", "r²SCAN can give a metal moments that are too large, or that the real one lacks, and can choose the wrong order.", "r²SCAN's large moments on Mn made several metals' volumes over 5% too large in our tests."], "values": {"unscreened_plasma_energy_of_free_electrons_eV": 2.22, "least_unscreened_plasma_energy_over_polarisations_eV": 1.84, "polarisation_of_plasmon_and_onset": "in the direction in which the crystal conducts best", "lowest_plasmon_eV": 11.56, "interband_onset_eV": null, "reflectance_percent": {"450 nm": 43, "550 nm": 47, "633 nm": 49, "650 nm": 49}, "permittivity_at_633_nm": {"ε1": 7.4, "ε2": 20}, "interband_ε2": {"0.5 eV": 17, "0.75 eV": 27, "1 eV": 21, "1.25 eV": 17, "1.5 eV": 16, "2 eV": 19, "3 eV": 11, "5 eV": 10}, "colour_CIELAB": {"L*": 74, "a*": 0, "b*": 4, "C*": 4}, "sunlight_absorbed_by_an_opaque_piece_percent": 52, "daylight_through_a_10_nm_film_percent": 27, "width_of_hyperbolic_range_eV": 0.0, "absorption_of_a_small_sphere_in_water_um2_per_um3": {"400 to 700 nm": 15, "700 to 1350 nm": 4.6}, "mean_interband_ε2_from_800_to_2500_nm": 21}, "structure": {"cell": {"a": 4.834, "b": 3.03, "c": 4.527, "beta": 92.1}, "sites": [["Mn", "4i", 0.3201, 0, 0.743], ["N", "2a", 0, 0, 0]], "relaxed_in": "r²SCAN", "starting_structure": "a calculated one from the Materials Project"}, "ground_state": {"method": "r²SCAN", "program": "dft", "energy_above_hull_meV_per_atom": 4, "magnetic_order": "antiferromagnetic"}, "notes_on_the_results": {"notes": ["The free electrons' plasma energy is 2.22 eV (2.5 at 26° from a, 2.3 along b and 1.8 at 28° from c). The plasmon is given for light polarised in the direction in which the crystal conducts best. That polarisation's ε₁ first rises through zero at 0.39 eV, but with an ε₂ of 18 that is too damped to count as a plasmon. The lowest zero that is sharp, or has little loss, is the plasmon at 11.56 eV.", "Up to 8 eV, the mean ε₂ of the transitions between bands has local peaks of 28 at 0.8 eV and 20 at 1.9 eV. For light polarised in the direction in which the crystal conducts best, the ε₂ of the transitions between bands is already over 1 at 0.3 eV, the lowest energy that is looked at, so no onset is given. A clear window, in which it stays under 1 just above the plasmon, is looked for only where the plasmon lies under 5 eV.", "At 633 nm, depending on the polarisation, the reflectance runs from 43 to 52%, a contrast of 9 points.", "The absorption of a small sphere of it in water has no strong, clear peak between 0.5 and 5 eV, but rises to 47 μm² per μm³ by 5 eV. The sphere's plasmon needs ε₁ near −3.5 and a small ε₂.", "From 5.60 eV to 7.38 eV, ε₁ is negative for one polarisation and positive for another, and that is the widest of several such stretches. But to count as hyperbolic it has to be larger in size than ε₂ in both, and no such range is 0.05 eV wide. Within that stretch it comes nearest at 6.44 eV, where ε is −2.3 + 5.5i perpendicular to the bc plane and 1.1 + 5.0i along b.", "The remaining notes are on the crystal's structure and ground state.", "The crystal's relaxation began in space group P-3m1 with 3 atoms in the primitive cell, and didn't keep that symmetry."]}, "run_times": {"this_property": ["r²SCAN single point with independent-particle optics (6 atoms, 1,470 k-points, 79 bands, k·p interpolation between the k-points, spin-polarised): 61 s on 16 vCPUs (AMD EPYC)."]}}